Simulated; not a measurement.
{"series": "Guests making the same hops into vacancies of amorphous WN: hop 1, between sites of W", "what_changes": "the guest", "about": "These values are gathered from the members' own records, and the series may have further members that aren't given here. A pair of members is compared in the methods that have both. The methods disagree on it if two put it in opposite orders, each by more than any stated margin, and it's otherwise too close to tell if one is within that margin. Signs are counted likewise. A percentage is null where the mean size is within the margin. Agreement between methods doesn't show that they're right.", "quantities": [{"quantity": "the energy of putting the guest on that site, against both elements, in eV", "methods_and_checks": ["Plane-wave PAW DFT, on paths that a learned potential proposed, in cells of 100 to 120 atoms that learned potentials quenched. The other methods are single points on them, and PBEsol's and RPBE's are scaled to their own volumes. This sort of host hasn't been checked. In metallic glasses, changes between guests in the main method's mean activation over the host's own atom missed those in measured activation energies of diffusion by 105% of their size. Sites differ, and one guest's barriers in one host scatter by a median 60% of their mean."], "members": [{"member": "Li", "r²SCAN": -1.34, "PBEsol": -0.88, "RPBE": -1.21}, {"member": "Be", "r²SCAN": -0.36, "PBEsol": 0.08, "RPBE": -0.29}, {"member": "B", "note": "With no vacancy beside it, the guest slid 1.0 Å off the site.", "r²SCAN": 1.03, "PBEsol": 1.55, "RPBE": 0.81}, {"member": "Na", "r²SCAN": -0.27, "PBEsol": 0.28, "RPBE": 0.02}, {"member": "Mg", "r²SCAN": -1.1, "PBEsol": -0.71, "RPBE": -0.88}, {"member": "Al", "r²SCAN": -0.27, "PBEsol": 0.01, "RPBE": -0.21}, {"member": "Si", "r²SCAN": 0.76, "PBEsol": 0.89, "RPBE": 0.65}, {"member": "P", "r²SCAN": 0.31, "PBEsol": 0.61, "RPBE": 0.19}, {"member": "K", "note": "The host seems to have settled around this guest, and that gain would count as the guest's."}, {"member": "Ti", "r²SCAN": -2.61, "PBEsol": -2.32, "RPBE": -2.41}, {"member": "V", "r²SCAN": -1.44, "PBEsol": -1.21, "RPBE": -1.33}, {"member": "Cr"}, {"member": "Mn"}, {"member": "Fe"}, {"member": "Co"}, {"member": "Ni"}, {"member": "Cu", "r²SCAN": 0.8, "PBEsol": 1.15, "RPBE": 0.73}, {"member": "Zn", "r²SCAN": 0.84, "PBEsol": 1.16, "RPBE": 0.78}, {"member": "Ga", "r²SCAN": 0.87, "PBEsol": 1.12, "RPBE": 0.82}, {"member": "Ge", "r²SCAN": 1.21, "PBEsol": 1.37, "RPBE": 0.98}, {"member": "Y", "r²SCAN": -2.7, "PBEsol": -2.29, "RPBE": -2.33}, {"member": "Zr", "r²SCAN": -3.01, "PBEsol": -2.64, "RPBE": -2.77}, {"member": "Nb", "r²SCAN": -1.78, "PBEsol": -1.59, "RPBE": -1.63}, {"member": "Mo", "r²SCAN": -0.44, "PBEsol": -0.37, "RPBE": -0.42}, {"member": "Ru", "r²SCAN": 0.43, "PBEsol": 0.7, "RPBE": 0.42}, {"member": "Rh", "r²SCAN": 0.09, "PBEsol": 0.45, "RPBE": 0.12}, {"member": "Pd", "r²SCAN": 0.54, "PBEsol": 0.79, "RPBE": 0.47}, {"member": "Ag", "r²SCAN": 1.78, "PBEsol": 2.05, "RPBE": 1.66}, {"member": "In", "r²SCAN": 1.74, "PBEsol": 2.06, "RPBE": 1.85}, {"member": "Sn", "r²SCAN": 1.84, "PBEsol": 1.95, "RPBE": 1.6}, {"member": "Sb", "r²SCAN": 1.82, "PBEsol": 1.84, "RPBE": 1.55}, {"member": "La", "r²SCAN": -1.56, "PBEsol": -1.19, "RPBE": -1.61}, {"member": "Hf", "r²SCAN": -2.73, "PBEsol": -2.46, "RPBE": -2.4}, {"member": "Ta", "r²SCAN": -1.62, "PBEsol": -1.45, "RPBE": -1.46}, {"member": "Re", "r²SCAN": 0.82, "PBEsol": 0.92, "RPBE": 0.82}, {"member": "Ir", "r²SCAN": 0.69, "PBEsol": 1.03, "RPBE": 0.69}, {"member": "Pt", "r²SCAN": 0.69, "PBEsol": 0.97, "RPBE": 0.53}, {"member": "Au", "r²SCAN": 2.08, "PBEsol": 2.16, "RPBE": 1.8}, {"member": "Bi", "r²SCAN": 2.62, "PBEsol": 2.6, "RPBE": 2.33}]}, {"quantity": "the guest's binding to the vacancy, positive where they attract, in eV", "methods_and_checks": ["Plane-wave PAW DFT, on paths that a learned potential proposed, in cells of 100 to 120 atoms that learned potentials quenched. The other methods are single points on them, and PBEsol's and RPBE's are scaled to their own volumes. This sort of host hasn't been checked. In metallic glasses, changes between guests in the main method's mean activation over the host's own atom missed those in measured activation energies of diffusion by 105% of their size. Sites differ, and one guest's barriers in one host scatter by a median 60% of their mean."], "members": [{"member": "Li", "note": "The guest's places with and without the vacancy are 2.3 Å apart, so the difference between two sites would count as binding."}, {"member": "Be", "note": "The guest's places with and without the vacancy are 1.2 Å apart, so the difference between two sites might count as binding."}, {"member": "B", "note": "The guest's places with and without the vacancy are 2.1 Å apart, so the difference between two sites would count as binding."}, {"member": "Na", "r²SCAN": 0.53, "PBEsol": 0.57, "RPBE": 0.57}, {"member": "Mg", "r²SCAN": 0.57, "PBEsol": 0.54, "RPBE": 0.57}, {"member": "Al", "note": "The pair falls from its start with hardly any barrier, so that is no resting place."}, {"member": "Si", "note": "The guest's places with and without the vacancy are 1.1 Å apart, so the difference between two sites might count as binding."}, {"member": "P", "note": "The guest's places with and without the vacancy are 1.0 Å apart, so the difference between two sites might count as binding."}, {"member": "K", "note": "The host seems to have settled around this guest, and that gain would count as the guest's."}, {"member": "Ti", "r²SCAN": 0.3, "PBEsol": 0.3}, {"member": "V", "r²SCAN": 0.11, "PBEsol": -0.04, "RPBE": -0.09}, {"member": "Cr"}, {"member": "Mn"}, {"member": "Fe"}, {"member": "Co"}, {"member": "Ni"}, {"member": "Cu", "note": "The guest's places with and without the vacancy are 2.4 Å apart, so the difference between two sites would count as binding."}, {"member": "Zn", "note": "The guest's places with and without the vacancy are 2.4 Å apart, so the difference between two sites would count as binding."}, {"member": "Ga", "note": "The guest's places with and without the vacancy are 2.4 Å apart, so the difference between two sites would count as binding."}, {"member": "Ge", "note": "The pair falls from its start with hardly any barrier, so that is no resting place."}, {"member": "Y", "r²SCAN": 0.33, "PBEsol": 0.62, "RPBE": 0.44}, {"member": "Zr", "r²SCAN": 0.22, "PBEsol": 0.4}, {"member": "Nb", "PBEsol": 0.17}, {"member": "Mo", "r²SCAN": -0.06, "PBEsol": -0.07, "RPBE": -0.08}, {"member": "Ru", "r²SCAN": 0.11, "PBEsol": 0.13, "RPBE": 0.14}, {"member": "Rh", "note": "Beside the vacancy the guest led to an arrangement that is lower for the host's own atom too, and that gain would count as binding."}, {"member": "Pd", "r²SCAN": 0.24, "PBEsol": 0.34, "RPBE": 0.31}, {"member": "Ag", "r²SCAN": 0.41, "PBEsol": 0.5, "RPBE": 0.32}, {"member": "In", "note": "The pair falls from its start with hardly any barrier, so that is no resting place."}, {"member": "Sn", "r²SCAN": 0.54, "PBEsol": 0.54, "RPBE": 0.46}, {"member": "Sb", "note": "Beside the vacancy the guest led to an arrangement that is lower for the host's own atom too, and that gain would count as binding."}, {"member": "La", "r²SCAN": 0.12, "PBEsol": 0.55, "RPBE": 0.01}, {"member": "Hf", "r²SCAN": 0.41, "PBEsol": 0.44, "RPBE": 0.38}, {"member": "Ta", "r²SCAN": 0.2, "PBEsol": 0.21, "RPBE": 0.2}, {"member": "Re", "note": "Beside the vacancy the guest led to an arrangement that is lower for the host's own atom too, and that gain would count as binding."}, {"member": "Ir", "note": "Beside the vacancy the guest led to an arrangement that is lower for the host's own atom too, and that gain would count as binding."}, {"member": "Pt", "note": "Beside the vacancy the guest led to an arrangement that is lower for the host's own atom too, and that gain would count as binding."}, {"member": "Au", "note": "Beside the vacancy the guest led to an arrangement that is lower for the host's own atom too, and that gain would count as binding."}, {"member": "Bi", "note": "Beside the vacancy the guest led to an arrangement that is lower for the host's own atom too, and that gain would count as binding."}]}, {"quantity": "the hop's barrier, in eV", "methods_and_checks": ["Plane-wave PAW DFT, on paths that a learned potential proposed, in cells of 100 to 120 atoms that learned potentials quenched. The other methods are single points on them, and PBEsol's and RPBE's are scaled to their own volumes. This sort of host hasn't been checked. In metallic glasses, changes between guests in the main method's mean activation over the host's own atom missed those in measured activation energies of diffusion by 105% of their size. Sites differ, and one guest's barriers in one host scatter by a median 60% of their mean."], "members": [{"member": "Li", "note": "From both sites the guest relaxed to within 1 Å of one place, so it makes no hop between them."}, {"member": "Be", "note": "From both sites the guest relaxed to within 1 Å of one place, so it makes no hop between them."}, {"member": "B", "note": "From both sites the guest relaxed to within 1 Å of one place, so it makes no hop between them."}, {"member": "Na", "PBEsol": 0.07, "RPBE": 0.18}, {"member": "Mg", "r²SCAN": 0.09, "PBEsol": 0.13, "RPBE": 0.11}, {"member": "Al", "note": "The guest hardly rests at its start, as its path rises by under 0.05 eV, on the band or in the single points."}, {"member": "Si", "note": "Its record lists a doubt.", "r²SCAN": 0.06, "PBEsol": 0.0, "RPBE": 0.07}, {"member": "P", "note": "Its record lists a doubt.", "r²SCAN": 0.37, "PBEsol": 0.24, "RPBE": 0.43}, {"member": "K", "r²SCAN": 0.31, "PBEsol": 0.28, "RPBE": 0.28}, {"member": "Ti", "r²SCAN": 0.42, "PBEsol": 0.47, "RPBE": 0.34}, {"member": "V", "r²SCAN": 0.34, "PBEsol": 0.52, "RPBE": 0.38}, {"member": "Cr"}, {"member": "Mn"}, {"member": "Fe"}, {"member": "Co"}, {"member": "Ni"}, {"member": "Cu", "note": "From both sites the guest relaxed to within 1 Å of one place, so it makes no hop between them."}, {"member": "Zn", "note": "From both sites the guest relaxed to within 1 Å of one place, so it makes no hop between them."}, {"member": "Ga", "note": "From both sites the guest relaxed to within 1 Å of one place, so it makes no hop between them."}, {"member": "Ge", "note": "The guest hardly rests at its start, as its path rises by under 0.05 eV, on the band or in the single points."}, {"member": "Y", "r²SCAN": 0.45, "PBEsol": 0.57, "RPBE": 0.55}, {"member": "Zr", "r²SCAN": 0.6, "PBEsol": 0.65, "RPBE": 0.59}, {"member": "Nb", "r²SCAN": 0.53, "PBEsol": 0.53, "RPBE": 0.51}, {"member": "Mo", "r²SCAN": 0.79, "PBEsol": 0.78, "RPBE": 0.7}, {"member": "Ru", "r²SCAN": 0.66, "PBEsol": 0.62, "RPBE": 0.53}, {"member": "Rh", "note": "Its record lists a doubt.", "r²SCAN": 0.87, "PBEsol": 0.84, "RPBE": 0.84}, {"member": "Pd", "r²SCAN": 0.17, "PBEsol": 0.28, "RPBE": 0.17}, {"member": "Ag", "r²SCAN": 0.12, "PBEsol": 0.12}, {"member": "In", "note": "The guest hardly rests at its start, as its path rises by under 0.05 eV, on the band or in the single points."}, {"member": "Sn", "r²SCAN": 0.2, "RPBE": 0.22}, {"member": "Sb", "r²SCAN": 0.78, "PBEsol": 0.69, "RPBE": 0.97}, {"member": "La", "r²SCAN": 0.32, "PBEsol": 0.46, "RPBE": 0.42}, {"member": "Hf", "r²SCAN": 0.62, "PBEsol": 0.64, "RPBE": 0.58}, {"member": "Ta", "PBEsol": 0.86, "RPBE": 0.87}, {"member": "W", "r²SCAN": 0.86, "PBEsol": 0.86, "RPBE": 0.79}, {"member": "Re", "note": "Its record lists a doubt.", "r²SCAN": 1.02, "PBEsol": 1.03, "RPBE": 0.99}, {"member": "Ir", "note": "Its record lists a doubt.", "PBEsol": 1.36}, {"member": "Pt", "note": "Its record lists a doubt.", "PBEsol": 1.33, "RPBE": 1.26}, {"member": "Au", "note": "Its record lists a doubt.", "r²SCAN": 0.69, "PBEsol": 0.65, "RPBE": 0.45}, {"member": "Bi", "r²SCAN": 0.94, "PBEsol": 0.76, "RPBE": 0.89}]}, {"quantity": "the energy of forming the vacancy beside the guest and making the hop, over that for the host's own atom, in eV", "methods_and_checks": ["Plane-wave PAW DFT, on paths that a learned potential proposed, in cells of 100 to 120 atoms that learned potentials quenched. The other methods are single points on them, and PBEsol's and RPBE's are scaled to their own volumes. This sort of host hasn't been checked. In metallic glasses, changes between guests in the main method's mean activation over the host's own atom missed those in measured activation energies of diffusion by 105% of their size. Sites differ, and one guest's barriers in one host scatter by a median 60% of their mean."], "members": [{"member": "Li", "note": "From both sites the guest relaxed to within 1 Å of one place, so it makes no hop between them."}, {"member": "Be", "note": "From both sites the guest relaxed to within 1 Å of one place, so it makes no hop between them."}, {"member": "B", "note": "From both sites the guest relaxed to within 1 Å of one place, so it makes no hop between them."}, {"member": "Na", "r²SCAN": -1.24, "PBEsol": -1.36, "RPBE": -1.18}, {"member": "Mg", "r²SCAN": -1.34, "PBEsol": -1.27, "RPBE": -1.24}, {"member": "Al", "note": "The guest hardly rests at its start, as its path rises by under 0.05 eV, on the band or in the single points."}, {"member": "Si", "note": "The guest's places with and without the vacancy are 1.1 Å apart, so the difference between two sites might count as binding."}, {"member": "P", "note": "The guest's places with and without the vacancy are 1.0 Å apart, so the difference between two sites might count as binding."}, {"member": "K", "note": "The host seems to have settled around this guest, and that gain would count as the guest's."}, {"member": "Ti", "r²SCAN": -0.74, "PBEsol": -0.7, "RPBE": -0.6}, {"member": "V", "r²SCAN": -0.63, "PBEsol": -0.31, "RPBE": -0.32}, {"member": "Cr"}, {"member": "Mn"}, {"member": "Fe"}, {"member": "Co"}, {"member": "Ni"}, {"member": "Cu", "note": "From both sites the guest relaxed to within 1 Å of one place, so it makes no hop between them."}, {"member": "Zn", "note": "From both sites the guest relaxed to within 1 Å of one place, so it makes no hop between them."}, {"member": "Ga", "note": "From both sites the guest relaxed to within 1 Å of one place, so it makes no hop between them."}, {"member": "Ge", "note": "The guest hardly rests at its start, as its path rises by under 0.05 eV, on the band or in the single points."}, {"member": "Y", "r²SCAN": -0.75, "RPBE": -0.68}, {"member": "Zr", "r²SCAN": -0.48, "PBEsol": -0.62, "RPBE": -0.36}, {"member": "Nb", "r²SCAN": -0.49, "PBEsol": -0.5, "RPBE": -0.42}, {"member": "Mo", "r²SCAN": -0.01, "PBEsol": -0.01, "RPBE": -0.01}, {"member": "Ru", "r²SCAN": -0.31, "PBEsol": -0.36, "RPBE": -0.4}, {"member": "Rh", "note": "Beside the vacancy the guest led to an arrangement that is lower for the host's own atom too, and that gain would count as binding."}, {"member": "Pd", "r²SCAN": -0.93, "PBEsol": -0.92, "RPBE": -0.93}, {"member": "Ag", "r²SCAN": -1.16, "PBEsol": -1.24, "RPBE": -0.96}, {"member": "In", "note": "The guest hardly rests at its start, as its path rises by under 0.05 eV, on the band or in the single points."}, {"member": "Sn", "r²SCAN": -1.2, "PBEsol": -1.23, "RPBE": -1.03}, {"member": "Sb", "note": "Beside the vacancy the guest led to an arrangement that is lower for the host's own atom too, and that gain would count as binding."}, {"member": "La", "r²SCAN": -0.66, "PBEsol": -0.96, "RPBE": -0.37}, {"member": "Hf", "r²SCAN": -0.65, "PBEsol": -0.66, "RPBE": -0.59}, {"member": "Ta", "PBEsol": -0.22, "RPBE": -0.11}, {"member": "Re", "note": "Beside the vacancy the guest led to an arrangement that is lower for the host's own atom too, and that gain would count as binding."}, {"member": "Ir", "note": "Beside the vacancy the guest led to an arrangement that is lower for the host's own atom too, and that gain would count as binding."}, {"member": "Pt", "note": "Beside the vacancy the guest led to an arrangement that is lower for the host's own atom too, and that gain would count as binding."}, {"member": "Au", "note": "Beside the vacancy the guest led to an arrangement that is lower for the host's own atom too, and that gain would count as binding."}, {"member": "Bi", "note": "Beside the vacancy the guest led to an arrangement that is lower for the host's own atom too, and that gain would count as binding."}]}]}